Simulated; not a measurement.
{"title": "Electromigration: the electrons' wind on dissolved Re as it jumps into a vacancy of Ag", "method": "Plane-wave PAW DFT, at 570 eV with a Fermi–Dirac smearing of 0.1 eV and no spin–orbit coupling, in a cell of 64 sites at the cold lattice. r²SCAN relaxed this named jump's ends, from shaken starts, and its path, by a nudged elastic band of five images, and searched its start and top for lower electronic states. Other routes through the crystal weren't searched here. On a spline through that band, and with no further relaxation, 23 images (half of them by symmetry) gave self-consistent Hamiltonians on 5×5×5 k-points, which the program projected on s, p and d orbitals on 2×2×2. The highest energy is that of a parabola through the top three. The wind is from our own script, and not from that program. It sets each Hamiltonian into the infinite crystal, solves for the scattered waves at the Fermi level (broadened by 0.06 eV) to all orders, fills them as a current would with one relaxation time for all, in both spins, and sums their work on the atom and its yielding neighbours. Between images it interpolates the Hamiltonians by a cubic, and takes more points of that wherever the force peaks. PBEsol and RPBE take the same path, scaled to each one's own volume of the crystal, and start from the same spin state. This is a jump in the bulk, whereas atoms in a thin line mostly move along its boundaries and faces.", "our tests": "From cells of 64 sites to ones of 108 or 125, r²SCAN's K changed by 1 to 11% for the own atoms of Al, Cu and Mo, by 9 µΩ·cm (over half of a value near zero) for Rh's, and by 40% for Ni in NiAl. From about 100 sites to twice as many, it changed by 7% for that jump and by 4% for one of Al in CuAl2. Twice as many images changed it by 2% or less for Mn in Cu and Nb in Al3Nb, by 3 and 12 µΩ·cm (17% and nearly all, of values near zero) for Ir in IrAl and Rh in RhSi, and by 6 to 48% for Co in Cu, Rh, Ir, W and Co2Si, whose electronic state seems to switch on the way. A band of 11 images changed it by at most 5% in five crooked jumps, and twice the broadening raised Mo's by 11%. On unrelaxed jumps in PBEsol, a rough second route through the program's own linear response gave the force at the top within about 15% in Cu and Al and 35% in Mo. The single relaxation time is untested, and matters most where electrons and holes nearly cancel.", "lab check": "This method missed its lab check. Against 14 firmly measured effective charges times resistivities, nearly all in noble or simple metals, the main method had the wrong sign in 1 (sodium, whose cold cell distorted), and erred by a factor of 1.7 on average, with a wrong sign counted as tenfold. Against 14 less certain ones it had the wrong sign in 4, and the factor was 3.3. In transition metals its sign was wrong in 3 of 4. Most measurements include the direct force, and laboratories differ severalfold. We found none for Ru, Mo, Rh, Ir, W or a compound.", "host": {"formula": "Ag", "structure": "fcc", "space group": "Fm-3m (225)", "a, b and c in r²SCAN, Å": [4.105, 4.105, 4.105]}, "jump": {"sites": "from the Ag site to another", "length, Å": 2.9, "in units of a, b and c": [0.0, 0.5, 0.5]}, "result": {"about": "K is the current's work over the whole jump, divided by the jump's length, the charge e and the current density. It's negative where the atom is pushed along the electrons' flow, towards the anode, and K over the metal's resistivity is the wind's part of this jump's effective charge Z*. The field's direct force isn't in it. An element's measured Z* combines all the jumps that carry it through the crystal, and a solute's also has the flow of vacancies around it.", "the wind's coefficient K, in µΩ·cm, for a current along the jump": {"r²SCAN": -505, "PBEsol": -809, "RPBE": -589}, "K with the Fermi level 0.05 eV lower and higher, in r²SCAN": [-491, -519], "direction": "As calculated, with the current along the jump, the wind pushes it along the electrons' flow in each method, and their range is 48% of their mean. This record's doubts may reach the sign too.", "the size of its mean force at 10 MA/cm², in r²SCAN, eV/µm": 0.51, "the highest energy over the start, with no current, eV": {"r²SCAN": 0.89, "PBEsol": 1.17, "RPBE": 0.88}, "rates": {"about": "The common logarithm of (kT/h) exp(−E/kT), per second, for this jump once the vacancy is there, with the highest energy as E. The prefactor is assumed, so it may be a power of ten or two off. In our tests, larger cells changed such barriers by up to 7%, or by up to about 2.5 powers of ten at 105 °C.", "105 °C": {"r²SCAN": 1.0, "PBEsol": -2.7, "RPBE": 1.2}, "400 °C": {"r²SCAN": 6.5, "PBEsol": 4.4, "RPBE": 6.6}}}, "along the path, in r²SCAN": {"the atom's progress along the jump at each image, Å": [-0.04, 0.02, 0.09, 0.17, 0.29, 0.43, 0.6, 0.77, 0.95, 1.12, 1.28, 1.45, 1.62, 1.79, 1.96, 2.13, 2.3, 2.47, 2.61, 2.73, 2.82, 2.88, 2.94], "energy at each image, eV": [0.0, 0.0, 0.04, 0.09, 0.17, 0.29, 0.44, 0.59, 0.72, 0.81, 0.87, 0.89, 0.87, 0.81, 0.72, 0.59, 0.44, 0.29, 0.17, 0.09, 0.04, 0.0, 0.0], "K in each stretch between images, µΩ·cm (none where the atom advances under 0.08 Å, though the work there counts in the whole)": [null, null, -584, -566, -537, -502, -471, -449, -439, -436, -436, -434, -438, -439, -449, -469, -502, -540, -566, -579, null, null], "its nearest atoms in r²SCAN, Å": {"at the start": ["1 Ag at 2.82", "4 Ag at 2.83", "6 Ag at 2.86"], "at the top": ["4 Ag at 2.68", "4 Ag at 2.99"]}, "its moment at each image, μB": [2.4, 2.4, 2.5, 2.5, 2.6, 2.8, 2.9, 2.9, 3.0, 3.0, 3.0, 3.0, 3.0, 3.0, 3.0, 2.9, 2.9, 2.8, 2.6, 2.5, 2.5, 2.4, 2.4], "the whole defect's resistivity, µΩ·cm per at.%": {"by our script, with Ziman's formula, along the jump": {"at the start": 11.4, "at the middle image": 6.76}, "at the start, as a mean over directions": {"by that formula": 11.7, "by the program's own solver, in r²SCAN": 10.9}}}, "doubts": ["Some of these results are doubtful; see the notes after them."], "series": ["The electrons' wind on dissolved Re in conductors for wiring", "The electrons' wind on atoms that jump 2.90 Å into a vacancy of Ag"], "structures, in r²SCAN": {"crystal": {"primitive vectors, Å": [[0.0, 2.0523, 2.0523], [2.0523, 0.0, 2.0523], [2.0523, 2.0523, 0.0]], "atoms, Å": ["Ag 0 0 0"], "supercell, in primitive vectors": [[4, 0, 0], [0, 4, 0], [0, 0, 4]]}, "the jump's two sites, Å": [[0.0, 0.0, 0.0], [0.0, 2.0523, 2.0523]], "the atom and its nearest at the start, from its first site": ["Re -0.002 -0.03 -0.026", "Ag -1.944 2.019 0.05", "Ag -1.947 0.04 2.024", "Ag 1.947 0.045 2.021", "Ag 1.945 2.021 0.046", "Ag 0 -2.027 -2.029", "Ag 2.031 -2.033 -0.005", "Ag -2.033 -2.04 -0.002", "Ag -2.033 -0.004 -2.035", "Ag 2.031 0 -2.038", "Ag 0.002 -2.023 2.027", "Ag -0.002 2.023 -2.022", "Ag -4.09 0.004 0.007", "Ag -0.001 -4.12 0.003", "Ag 4.091 0.01 0.006", "Ag -0.002 0.003 -4.121", "Ag 0.002 0.027 4.106", "Ag 0.001 4.105 0.027"], "the atom and its nearest at the top, from its first site": ["Re 0 1.026 1.026", "Ag 2.243 -0.006 2.059", "Ag -2.243 2.058 -0.007", "Ag 2.247 2.058 -0.002", "Ag -2.247 -0.006 2.054", "Ag -0.007 -1.828 1.9", "Ag 0.006 3.88 0.152", "Ag 0.004 1.905 -1.832", "Ag -0.004 0.147 3.884", "Ag -2.053 2.055 4.036", "Ag 2.052 -0.003 -1.984", "Ag -2.052 4.04 2.055", "Ag 2.052 -1.988 -0.002", "Ag -2.054 -0.001 -1.99", "Ag 2.054 2.053 4.042", "Ag -2.057 -1.989 -0.006", "Ag 2.057 4.041 2.058", "Ag 0.001 4.058 4.059", "Ag -0.001 -2.006 -2.007"]}, "notes_on_the_results": {"doubts": ["The band itself, on fewer k-points, had its top at 1.25 eV.", "The functionals differ widely here. A magnetic defect's scattering depends on how near each puts its spin-split levels to the Fermi level, so the first one's value is no surer than the others'.", "The search found moments, which the wind's runs have, but the path was relaxed without them."]}, "run_times": ["r²SCAN relaxation of the perfect crystal (1 atoms): 7 s on 8 vCPUs (AMD EPYC).", "r²SCAN relaxations and nudged elastic band in the DFT code (63 atoms): 5,666 s on 16 vCPUs (Intel Xeon).", "r²SCAN single points along a jump, with their models in local orbitals, in the DFT code (63 atoms): 6,917 s on 16 vCPUs (Intel Xeon 6975P-C).", "PBEsol stresses of the perfect crystal, for its volume, in the DFT code (1 atoms): 8 s on 8 vCPUs (AMD EPYC).", "PBEsol single points along a jump, with their models in local orbitals, in the DFT code (63 atoms): 5,945 s on 16 vCPUs (AMD EPYC 9755).", "RPBE stresses of the perfect crystal, for its volume, in the DFT code (1 atoms): 8 s on 8 vCPUs (AMD EPYC).", "RPBE single points along a jump, with their models in local orbitals, in the DFT code (63 atoms): 7,410 s on 16 vCPUs (AMD EPYC 9755).", "r²SCAN residual resistivity in the DFT code (63 atoms): 505 s on 16 vCPUs (Intel Xeon 6975P-C)."]}